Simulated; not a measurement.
{"formula": "YMgAuZn", "space_group": "F-43m", "property": "relaxed structure and formation energy", "method": {"name": "r²SCAN", "program": "our DFT code", "known_error": "On alloys and other crystals with few anions or none in our tests, it missed measured formation enthalpies by 0.05 eV per atom and volumes by 1.5% on average. Its competing phases and elements may have used any of our builds. Put on one zero, their energies agreed within 0.13 meV per atom in nine of ten, but about one magnetic run in fifty ended in another state."}, "notes": ["A learned potential took the relaxation's first steps, and DFT finished it. No distortion of lower symmetry was looked for, except any that an order of spins or orbitals brings, so the crystal may be unstable against one.", "The values with spin–orbit coupling rest on a further run, with no atom moved. All the others leave it out. In our tests on six compounds, our DFT code and VASP differed by 0.01 eV per atom on average in the coupling's effect on the formation energy.", "The hull is built from a list of measured and predicted phases of these elements, in the same method. Most of those were relaxed by a learned potential and then loosely by DFT, which in a few left the potential's cell as it was.", "In our tests the cohesive energies of 22 transition metals missed by 0.4 eV per atom on average, and a compound carries its elements' errors in proportion.", "The states at the Fermi level are averaged over about 0.1 eV.", "The formation energy is relative to hcp Y (ferromagnetic in r²SCAN, unlike the real metal; the moments lower that metal by about 40 meV per Y atom), hcp Mg, fcc Au and hcp Zn.", "Our list of phases has no other structure of this formula, so none was compared."], "values": {"formation_energy_eV_per_atom": -0.591, "energy_above_hull_meV_per_atom": 24, "cohesive_energy_eV_per_atom": 3.27, "band_gap_eV": 0.0, "states_at_fermi_level_per_eV_per_atom": 0.48, "unenhanced_sommerfeld_coefficient_mJ_per_K2_per_mol_of_atoms": 1.13, "density_g_per_cm3": 7.79, "volume_Å3_per_atom": 20.02, "magnetic_order": "none", "formation_energy_with_spin_orbit_eV_per_atom": -0.604, "band_gap_with_spin_orbit_eV": 0.0, "states_at_fermi_level_with_spin_orbit_per_eV_per_atom": 0.5, "dimensions_of_bonding": 3, "is_polar": false, "nearest_neighbours_Å": {"Mg–Au": 2.96, "Y–Au": 2.96, "Y–Zn": 2.96}, "neighbours": {"Y": "4 Au at 2.96 Å, 4 Zn at 2.96 Å and 6 Mg at 3.42 Å", "Mg": "4 Au at 2.96 Å, 4 Zn at 2.96 Å and 6 Y at 3.42 Å", "Au": "4 Y at 2.96 Å, 4 Mg at 2.96 Å and 6 Zn at 3.42 Å", "Zn": "4 Y at 2.96 Å, 4 Mg at 2.96 Å and 6 Au at 3.42 Å"}, "lowest_mixture_of_other_formulas": [{"formula": "Y3Mg2Au3Zn", "space_group": "Amm2", "share_of_atoms": 0.45, "formation_energy_eV_per_atom": -0.743, "structure_is_by_analogy": true}, {"formula": "Mg3Au", "space_group": "P6_3cm", "share_of_atoms": 0.2, "formation_energy_eV_per_atom": -0.434, "structure_is_from": "the Materials Project"}, {"formula": "YZn3", "space_group": "Pnma", "share_of_atoms": 0.2, "formation_energy_eV_per_atom": -0.407, "structure_is_from": "the Materials Project"}, {"formula": "YAuZn", "space_group": "Pnma", "share_of_atoms": 0.15, "formation_energy_eV_per_atom": -0.749, "structure_is_by_analogy": true}], "energy_above_that_mixture_meV_per_atom": 24}, "structure": {"cell": {"a": 6.842}, "sites": [["Y", "4a", 0, 0, 0], ["Mg", "4b", 0.5, 0.5, 0.5], ["Au", "4c", 0.25, 0.25, 0.25], ["Zn", "4d", 0.75, 0.75, 0.75]], "relaxed_in": "r²SCAN", "before_relaxation": {"source": "a calculated one from the Alexandria database", "space_group": "F-43m", "cell": {"a": 6.891}, "sites": [["Y", "4a", 0, 0, 0], ["Mg", "4b", 0.5, 0.5, 0.5], ["Au", "4c", 0.25, 0.25, 0.25], ["Zn", "4d", 0.75, 0.75, 0.75]]}}, "notes_on_the_results": {"notes": ["No lower state came from starting with parallel or opposed spins."]}, "run_times": {"relaxation_and_ground_state": ["The learned potential PET-MAD, first guess at the structure, which DFT may not use (4 atoms): 13 s on 4 vCPUs (AMD EPYC).", "Our DFT code, r²SCAN single point, 8 runs: from 5 s (4 atoms, 5×5×5 k-mesh, spin-polarised) to 20 s (8 atoms, 256 k-points, spin-polarised, light settings) on 4 vCPUs (AMD EPYC), summing to 69 s.", "Our DFT code, r²SCAN relaxation, 2 runs (4 atoms, 4 steps): 9 s (8×8×8 k-mesh) and 16 s (14×14×14 k-mesh) on 4 vCPUs (AMD EPYC).", "Our DFT code, r²SCAN single point with band energies (4 atoms, 8×8×8 k-mesh, bands at 108 k-points): 10 s on 4 vCPUs (AMD EPYC).", "Our DFT code, r²SCAN single point with density of states (4 atoms, 12×12×12 k-mesh): 12 s on 4 vCPUs (AMD EPYC).", "Our DFT code, r²SCAN+SOC single point with density of states (4 atoms, 12×12×12 k-mesh): 12 s on 16 vCPUs (AMD EPYC).", "Together these used 12 vCPU-minutes."]}}